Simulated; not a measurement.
{"formula": "BiNiPuO6", "space_group": "P-31c", "property": "band gap", "method": {"name": "HSE06, without phonons or spin–orbit coupling", "program": "dft", "known_error": "We have no test on such magnets, and in our tests on four magnetic dioxides of actinides HSE06 missed the measured gap by 0.3 eV on average."}, "notes": ["Spin–orbit coupling, which is left out, may narrow this gap.", "In our tests on 266 insulators with bismuth, it took 0.45 eV off the gap in the median, and up to 1.7.", "HSE06's band edges were sought on its k-mesh, at points where the ground state's bands lie at or near their edges, and where its own levels pointed to a narrower gap. So a place that symmetry doesn't fix is usually taken from those bands, and is only rough.", "HSE06 with spin–orbit coupling isn't set up here for magnets.", "Coordinates of k are in the reciprocal axes of the conventional cell.", "The remaining notes are on the crystal's structure and ground state.", "A partly filled 5f shell has several states in r²SCAN, and a calculation can end in one that is up to 0.1 eV per atom above the lowest, with another gap and another ranking of the magnetic orders.", "r²SCAN puts the filled 5f levels of plutonium too high and the empty ones too low, so the real gap may be much wider than r²SCAN's, as it was by 1.5 to 2 eV in our tests of three dioxides.", "The ground state's two gaps alone don't show whether spin–orbit coupling has inverted the bands.", "r²SCAN+U can choose the wrong magnetic order, or give one to a crystal that really has none."], "caution": "The crystal's structure or ground state is in some doubt; see the notes after the results.", "values": {"band_gap_eV": 1.93, "gap_type": "indirect", "valence_top_at": "near k = (0.65, −0.33, 0.05)", "conduction_bottom_at": "Γ", "least_direct_gap_eV": 2.06, "least_direct_gap_at": "near k = (0.65, −0.33, 0.05)", "band_gap_with_spin_orbit_eV": null, "sizes_of_the_largest_moments_within_atomic_spheres_μB": {"Ni": 1.7, "Pu": 1.4, "O": 0.14}}, "structure": {"cell": {"a": 5.269, "c": 10.137}, "sites": [["Bi", "2b", 0, 0, 0], ["Ni", "2c", "1/3", "2/3", 0.25], ["Pu", "2d", "2/3", "1/3", 0.25], ["O", "12i", 0.0084, 0.3602, 0.6394]], "relaxed_in": "r²SCAN+U (U = 2.4 eV on Ni)", "starting_structure": "a calculated one from the Alexandria database"}, "ground_state": {"method": "r²SCAN+U", "program": "dft", "energy_above_hull_meV_per_atom": 29, "band_gap_eV": 0.97, "band_gap_with_spin_orbit_eV": 0.66, "magnetic_order": "antiferromagnetic"}, "notes_on_the_results": {"notes": ["The remaining notes are on the crystal's structure and ground state.", "The ground state's moments on plutonium are the spins alone, without the orbital moments that spin–orbit coupling brings. The real moments on plutonium, and their order, may be quite different, or they may vanish."]}, "run_times": {"this_property": ["HSE06 single point with band energies, 2 runs (18 atoms, 32 k-points, bands at 1 k-point, spin-polarised): 79 s to 3.2 min each on 16 vCPUs.", "PBEsol+U single point, 2 runs (18 atoms, 12 k-points, spin-polarised): 24 to 25 s each on 4 vCPUs (Intel Xeon).", "PBEsol+U search for the lowest filling of the orbitals (18 atoms, 12 k-points, spin-polarised, light settings): 80 s on 4 vCPUs (Intel Xeon).", "Together these used 81 vCPU-minutes."]}}